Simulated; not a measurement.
{"formula": "Na2GaMoF8", "space_group": "Cmmm", "property": "magnetic ordering temperature, exchange couplings and magnons", "method": {"name": "r²SCAN+U (U = 2.7 eV on Mo) fit to collinear orders' energies, with a classical Monte Carlo", "program": "The DFT code and UppASD 6.0.2", "known_error": "On oxides and fluorides with a U it was mostly too low, and came within a quarter of the measured ordering temperature for 7 of 9 in our first test but only 1 of 11 in a second, where it gave 0.1 to 2 times the measured one, and it was far too high for a ferromagnetic iodide."}, "notes": ["These values belong to the calculated collinear order, which may well not be the real one, and another order would have others.", "The couplings are from the energies of collinear orders, with the relaxed crystal held. 10 runs were made, in cells of up to 24 atoms. The k-meshes have 30 to 36 points.", "The model leaves out anisotropy, which can hold a collinear order against a small gain.", "The Curie–Weiss temperature is much rougher than an ordering temperature, and can have the wrong sign where couplings compete.", "A coupling's neighbours are the number of such pairs that an atom of its first site has, on average.", "With the same couplings, quantum spins S would have mean-field and Curie–Weiss temperatures (S + 1)/S times as large as these classical ones.", "With a U the couplings and magnons may still be too strong. Classical spins order too low, which can hide that in the temperature.", "The remaining notes are on the crystal's structure and ground state.", "The gap in r²SCAN+U may be too narrow, but a U on Mo or W can also open a gap in a crystal that is really a metal.", "r²SCAN+U can choose the wrong magnetic order, or give one to a crystal that really has none."], "caution": "Some of these results are doubtful; see the notes after them.", "values": {"curie_temperature_K": null, "mean_field_temperature_K": null, "curie_weiss_temperature_K": 0.44, "model_keeps_the_order": false, "magnon_bandwidth_meV": null, "mean_spins_with_what_they_induce_μB": {"Mo": 3.0}, "chief_couplings": [{"pair": "Mo–Mo", "distance_Å": 4.98, "neighbours": 4, "J_meV": 0.07}, {"pair": "Mo–Mo", "distance_Å": 6.4, "neighbours": 2, "J_meV": -0.07}, {"pair": "Mo–Mo", "distance_Å": 6.93, "neighbours": 2, "J_meV": -0.03}, {"pair": "Mo–Mo", "distance_Å": 8.11, "neighbours": 8, "J_meV": 0.0}]}, "structure": {"cell": {"a": 6.929, "b": 7.147, "c": 6.398}, "sites": [["Na", "4k", 0, 0, 0.2415], ["Ga", "2b", 0.5, 0, 0], ["Mo", "2c", 0.5, 0, 0.5], ["F", "4g", 0.2363, 0, 0], ["F", "4h", 0.2088, 0, 0.5], ["F", "8n", 0, 0.3243, 0.2346]], "relaxed_in": "r²SCAN+U (U = 2.7 eV on Mo)", "starting_structure": "a calculated one from the Alexandria database"}, "ground_state": {"method": "r²SCAN+U", "program": "dft", "energy_above_hull_meV_per_atom": 25, "magnetic_order": "ferromagnetic", "kind_of_order_is_decided_in_this_method": false}, "notes_on_the_results": {"notes": ["They are fitted to E = −Σ J e·e over pairs of unit vectors, so a positive J favours parallel spins. There are 4 couplings, out to 8.1 Å, which take in those of longer bonds. The fit has no separate term for one bond within that reach, at 7.15 Å, so its coupling is either missing or taken in by others. The fit misses the energies by 0.00 meV per spin, where those energies span 0.43 meV per spin. One of the orders lies 0.13 meV per spin below the calculated order.", "All of one atom's couplings add up to: Mo +0.11 meV.", "Cooled in UppASD, the model ends in another collinear order, 0.13 meV per spin below this order. That gain is 70.0% of the cooled state's energy. In that state the Mo–Mo pairs at 6.40 Å that are parallel in this order have a mean cosine of −1.00, and the Mo–Mo pairs at 8.11 Å that are parallel in this order have a mean cosine of −1.00.", "In a classical Monte Carlo (UppASD) the cooled state orders at 0.97 K, against 1.5 K in mean field. Since that state isn't the collinear order that was calculated, neither of its temperatures is given as a value.", "The remaining notes are on the crystal's structure and ground state.", "The magnetic order is undecided, since the lowest states are too close to rank with confidence.", "The gap depends on the order: in r²SCAN+U and on the same k-points, another state, with opposed spins and no net moment, has a gap that is 0.11 eV wider."]}, "run_times": {"this_property": ["r²SCAN+U single point, 2 runs (24 atoms, 36 k-points, spin-polarised): 12 to 24 s each on 16 vCPUs (Intel Xeon).", "r²SCAN+U single point, 8 runs (24 atoms, spin-polarised): from 14 s (32 k-points) to 40 s (30 k-points) on 4 vCPUs (Intel Xeon), summing to 4.0 min.", "UppASD, classical Heisenberg Monte Carlo temperature scan with the model's ground state (1 spin and 8 couplings per cell, supercells of some thousands of spins): 27 s on 16 vCPUs (AMD EPYC).", "Together these used 33 vCPU-minutes."]}}